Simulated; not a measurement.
{"formula": "BaYMnTe4", "space_group": "P2_1/m", "property": "phonon spectrum", "method": {"name": "harmonic phonons by finite displacements in r²SCAN+rVV10", "program": "Our DFT code for the forces and phonopy 4.13 for the dynamical matrices, with our own scripts for the force constants, their interpolation and the sums", "known_error": "In our tests of r²SCAN, 11 of 136 crystals with a measured structure had an imaginary mode, and in 7 crystals whose lowest mode was at 20i to 73i cm⁻¹, VASP's lay within 9 cm⁻¹ of it. Those tests had phonopy's usual interpolation, and not this one, which hasn't been tested against measurement. It's least sure for the softest sound waves, which it can make too stiff or too soft, above all in layers, chains or molecules."}, "notes": ["The force constants are from frozen waves at 8 distinct wavevectors, on a superlattice that is at least 13 Å across.", "Its magnetic state has less symmetry than its space group, as has any distortion that comes with it, which can split modes, and where it makes two kinds of one named point, the softer is listed.", "The zone's boundary is listed only where a wave doubles the cell.", "A negative frequency is an imaginary one.", "Wavevectors q are in the reciprocal axes of the conventional cell.", "The values leave out spin–orbit coupling.", "The remaining notes are on the crystal's structure and ground state.", "The ground state leaves out spin–orbit coupling, which may narrow or close its gap.", "Without a U, the gap in r²SCAN+rVV10 of a compound with moments on an open d shell can be several times too narrow.", "r²SCAN+rVV10 can choose the wrong magnetic order, or give one to a crystal that really has none."], "caution": "Some of these results are doubtful; see the notes after them.", "values": {"has_imaginary_modes": true, "most_imaginary_frequency_cm-1": -15, "most_imaginary_at": "q = (1/2, 0, 0)", "highest_frequency_cm-1": 244, "optical_frequencies_at_gamma_cm-1": [17, 35, 48, 50, 57, 57, 59, 62, 64, 64, 71, 74, 75, 78, 80, 86, 90, 93, 95, 96, 99, 102, 103, 103, 111, 112, 122, 127, 128, 143, 148, 150, 151, 166, 167, 226, 227, 237, 237], "frequencies_at_zone_boundary_cm-1": {"q = (1/2, 0, 0)": [-15, 17, 37, 44, 45, 46, 46, 50, 55, 61, 64, 65, 68, 70, 72, 73, 76, 79, 82, 85, 87, 91, 99, 102, 103, 103, 107, 112, 116, 119, 126, 130, 149, 150, 158, 162, 166, 168, 224, 229, 237, 240], "q = (1/2, 0, 1/2)": [-12, 23, 29, 32, 32, 43, 51, 52, 56, 59, 61, 62, 70, 74, 74, 76, 82, 83, 84, 86, 93, 96, 98, 101, 102, 103, 103, 111, 114, 118, 126, 126, 148, 149, 154, 160, 166, 167, 223, 227, 237, 244], "q = (0, 1/2, 1/2)": [10, 17, 23, 37, 45, 47, 48, 49, 54, 55, 57, 62, 69, 70, 72, 74, 76, 76, 81, 81, 88, 89, 95, 96, 98, 99, 104, 105, 108, 111, 122, 122, 139, 139, 145, 146, 158, 159, 227, 227, 239, 239], "q = (0, 1/2, 0)": [12, 16, 26, 35, 41, 41, 46, 49, 58, 60, 62, 66, 68, 69, 72, 72, 74, 76, 79, 81, 86, 87, 90, 93, 99, 100, 102, 103, 111, 114, 121, 122, 140, 141, 145, 146, 158, 159, 227, 227, 238, 239], "q = (1/2, 1/2, 1/2)": [14, 19, 34, 38, 41, 48, 52, 55, 55, 55, 58, 63, 67, 68, 71, 72, 76, 76, 81, 82, 90, 91, 93, 93, 98, 99, 102, 105, 105, 107, 121, 121, 140, 140, 149, 150, 158, 158, 226, 226, 239, 240], "q = (1/2, 1/2, 0)": [15, 16, 35, 39, 41, 49, 49, 53, 58, 61, 62, 64, 66, 67, 69, 70, 75, 77, 79, 79, 84, 89, 92, 93, 99, 99, 103, 105, 106, 107, 123, 124, 139, 140, 150, 152, 158, 158, 226, 226, 239, 239], "q = (0, 0, 1/2)": [17, 26, 29, 30, 36, 46, 46, 53, 55, 58, 61, 65, 66, 72, 74, 78, 79, 80, 83, 88, 90, 93, 97, 100, 101, 102, 104, 109, 119, 128, 130, 133, 143, 149, 150, 152, 166, 166, 226, 228, 237, 244]}, "dispersion_cm-1": {"(ζ, 0, 0)": {"ζ = 0": [0, 0, 0, 17, 35, 48, 50, 57, 57, 59, 62, 64, 64, 71, 74, 75, 78, 80, 86, 90, 93, 95, 96, 99, 102, 103, 103, 111, 112, 122, 127, 128, 143, 148, 150, 151, 166, 167, 226, 227, 237, 237], "ζ = 1/4*": [-6, 14, 23, 35, 37, 48, 50, 56, 56, 57, 60, 61, 66, 71, 74, 75, 79, 81, 85, 87, 88, 94, 97, 100, 102, 103, 106, 111, 113, 123, 126, 129, 146, 149, 152, 156, 166, 167, 224, 228, 237, 239], "ζ = 1/2": [-15, 17, 37, 44, 45, 46, 46, 50, 55, 61, 64, 65, 68, 70, 72, 73, 76, 79, 82, 85, 87, 91, 99, 102, 103, 103, 107, 112, 116, 119, 126, 130, 149, 150, 158, 162, 166, 168, 224, 229, 237, 240]}, "(0, ζ, 0)": {"ζ = 0": [0, 0, 0, 17, 35, 48, 50, 57, 57, 59, 62, 64, 64, 71, 74, 75, 78, 80, 86, 90, 93, 95, 96, 99, 102, 103, 103, 111, 112, 122, 127, 128, 143, 148, 150, 151, 166, 167, 226, 227, 237, 237], "ζ = 1/4*": [7, 16, 20, 23, 35, 47, 52, 56, 59, 59, 61, 63, 66, 68, 72, 74, 75, 79, 84, 87, 93, 94, 96, 99, 101, 103, 105, 106, 110, 115, 123, 124, 140, 143, 146, 148, 162, 163, 226, 227, 238, 238], "ζ = 3/8*": [-4, 10, 25, 32, 35, 47, 50, 53, 57, 60, 61, 64, 67, 70, 72, 73, 74, 76, 82, 86, 90, 91, 92, 94, 98, 101, 102, 105, 109, 113, 121, 122, 140, 141, 145, 147, 159, 160, 226, 227, 238, 238], "ζ = 1/2": [12, 16, 26, 35, 41, 41, 46, 49, 58, 60, 62, 66, 68, 69, 72, 72, 74, 76, 79, 81, 86, 87, 90, 93, 99, 100, 102, 103, 111, 114, 121, 122, 140, 141, 145, 146, 158, 159, 227, 227, 238, 239]}, "(0, 0, ζ)": {"ζ = 0": [0, 0, 0, 17, 35, 48, 50, 57, 57, 59, 62, 64, 64, 71, 74, 75, 78, 80, 86, 90, 93, 95, 96, 99, 102, 103, 103, 111, 112, 122, 127, 128, 143, 148, 150, 151, 166, 167, 226, 227, 237, 237], "ζ = 1/4*": [15, 17, 17, 30, 34, 47, 48, 53, 56, 57, 60, 65, 69, 72, 74, 76, 80, 82, 84, 87, 91, 94, 96, 98, 102, 103, 106, 110, 116, 125, 129, 130, 143, 148, 150, 152, 166, 167, 226, 228, 237, 241], "ζ = 1/2": [17, 26, 29, 30, 36, 46, 46, 53, 55, 58, 61, 65, 66, 72, 74, 78, 79, 80, 83, 88, 90, 93, 97, 100, 101, 102, 104, 109, 119, 128, 130, 133, 143, 149, 150, 152, 166, 166, 226, 228, 237, 244]}}, "density_of_states": {"bin_width_cm-1": 20, "percent_of_modes": [3, 6, 14, 18, 16, 13, 7, 9, 4, 0, 0, 8, 1], "percent_imaginary": 1.1}, "mean_frequency_cm-1": null, "zero_point_energy_meV_per_atom": null, "vibrational_entropy_J_per_K_mol_atoms": null, "isochoric_heat_capacity_J_per_K_mol_atoms": null}, "structure": {"cell": {"a": 7.649, "b": 6.552, "c": 9.522, "beta": 107.76}, "sites": [["Ba", "2e", 0.242, 0.25, 0.0576], ["Y", "2e", 0.2659, 0.25, 0.5637], ["Mn", "2e", 0.7415, 0.25, 0.6786], ["Te", "2e", 0.5589, 0.25, 0.3978], ["Te", "2e", 0.5676, 0.25, 0.8762], ["Te", "4f", 0.0222, 0.5092, 0.7192]], "relaxed_in": "r²SCAN+rVV10", "starting_structure": "a calculated one from the Alexandria database"}, "ground_state": {"method": "r²SCAN+rVV10", "program": "our DFT code", "energy_above_hull_meV_per_atom": 75, "magnetic_order": "antiferromagnetic"}, "notes_on_the_results": {"notes": ["For the interpolation, each force constant is shared among its pair's periodic images, with weights that fall as the seventh power of their distance, and the shares are then adjusted to meet Born and Huang's conditions of rotational invariance and zero stress. That leaves the modes at the superlattice's own wavevectors as they were calculated.", "No Born charges could be had, so the LO–TO splitting is left out near Γ, and the top of each band of modes may be too low. So may the highest frequency, and any gap between the bands may be too wide or not be real.", "There are imaginary modes at 2 of the 8 wavevectors that were calculated. The lowest calculated mode is 15i cm⁻¹ at q = (1/2, 0, 0). It has 85% of its kinetic energy on Te and 11% on Mn, and moves the atoms mostly along b. Te moves furthest. So the crystal would probably distort at 0 K, unless zero-point motion prevents it. Heat can make such a structure stable, which harmonic phonons can't show.", "The sums over the modes don't count as values, since they need every mode to be real. With every imaginary mode, which is 1.1% of all, taken as a real one of the same size, the sums over the zone give a mean frequency of 101 cm⁻¹, a zero-point energy of 18.7 meV per atom, and at 298 K an entropy of 47.9 and a heat capacity of 24.3 J/(K·mol of atoms). The lowest gap in the spectrum runs from 168 to 223 cm⁻¹.", "The forces are those of its calculated antiferromagnetic order at 0 K.", "The dispersion's lines are in the reciprocal axes of the conventional cell, and run from Γ up to the wave that doubles the primitive cell. A point with * is interpolated, which is least sure for the lowest branches, and can make a real mode imaginary, or an imaginary one real. The moments make some equivalent directions unlike. Each line is only one of those, and its indices don't say which. Without the LO–TO splitting, its longitudinal modes may be too low at ζ = 0, and any interpolated point is less sure.", "The remaining notes are on the crystal's structure and ground state.", "In its magnetic order, a distortion strains the crystal by up to 1.0% and shifts atoms by up to 0.10 Å, which is averaged out in the structure that is given."]}, "run_times": {"this_property": ["Our DFT code, r²SCAN+rVV10 single point, 190 runs (spin-polarised): from 43 s to 4.1 min (both of those: 28 atoms, 32 k-points) on 16 vCPUs (Intel Xeon), summing to 6.0 h.", "Our DFT code, PBEsol+U single point, 4 runs (28 atoms, spin-polarised): from 10 s (12 k-points) to 40 s (4×4×4 k-mesh) on 16 vCPUs (Intel Xeon), summing to 1.7 min.", "Our DFT code, PBEsol+U search for the lowest filling of the orbitals (28 atoms, 4 k-points, spin-polarised, light settings): 66 s on 4 vCPUs (Intel Xeon).", "Our DFT code, PBEsol+U relaxation (28 atoms, 3×3×3 k-mesh, spin-polarised, 12 steps): 87 s on 16 vCPUs (Intel Xeon).", "Our DFT code, PBEsol+U single point with band energies, 6 runs (28 atoms, 48 k-points, spin-polarised): from 66 s (bands at 31 k-points) to 4.2 min (bands at 105 k-points) on 16 vCPUs (Intel Xeon), summing to 13 min.", "phonopy, phonon spectrum and thermal properties from given force constants (14 atoms): 2 s on 4 vCPUs (Intel Xeon).", "phonopy, phonon spectrum and thermal properties from given force constants (14 atoms): 4 s on 1 vCPU (Intel Xeon).", "phonopy, phonon density of states from given force constants (14 atoms): 1 s on 1 vCPU (Intel Xeon).", "phonopy, phonon dispersion from given force constants (14 atoms): 1 s on 1 vCPU (Intel Xeon).", "Together these used 101 vCPU-hours."]}}